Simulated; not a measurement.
{"material": "amorphous SiO₂/largely crystalline HfO₂ with an oxide layer of 75% Ge and 25% Sc", "family": "dipole layers between amorphous silica and largely crystalline hafnia", "design": {"dopant": "Ge", "codopant": "Sc", "share": 25}, "added_cations_1e14_per_cm2": {"Ge": 5.44, "Sc": 1.81}, "method": "Learned potentials made this structure. NEP89 quenched the two films, and PET-MAD relaxed them, and then, with every mass set to 25 u, melted the middle of the stack at 5000 K, held it at 3200 K for 4.5 ps, cooled it to 1400 K in 9 ps and then to 100 K, and relaxed it. r²SCAN at 500 eV (PAW, Γ point, dipole correction) then relaxed it for up to 12 steps, towards 0.12 eV/Å. Atoms tagged 0 stayed where the potentials put them, and those tagged 2 moved as one body. The undoped stacks' and crystalline oxides' values were calculated beforehand in the DFT code, with the same PAW files. A threshold shift is the vacuum step of a blank, which is the same stack with a layer of HfO₂, less this stack's.", "check_against_measurements": "This method missed its check: for six elements, differences between mean shifts were 0.32 V off, where 0.25 was allowed and predicting no change gives 0.44. That supports a large change's direction, and not its size. The other quantities are unchecked. No measured shift was compared for Ge. Measured with Sc alone, in other stacks: −0.05 V for a whole film of its oxide, with fixed charge taken out (Adachi et al., ECS Transactions 11(4), 157, 2007).", "limits": "There is no silicon channel, gate metal or fixed charge, and the layer was put at the interface by hand. The potentials have no explicit long-range electrostatics. PET-MAD's energies favour large dipoles more than r²SCAN's do, so it probably exaggerates differences between layers. The slab's free faces can set its gap. The melt's height is fixed by an assumed volume for each oxide, which the added thickness mostly repeats.", "note": "This is one small glass. Its step scatters from glass to glass by 0.6 to 1.2 V, depending on the layer, so only the mean of many is a prediction. A state's shares are as the DFT code divides it among the atoms, and another division would give other shares.", "zero_of_the_shifts": "The blank only adds HfO₂ to HfO₂, which should shift nothing, yet its vacuum step lies 0.26 ± 0.05 V from that of the stack with no layer, for an unknown cause. So the zero of these shifts is unsure by about that much, and those from the blank were mostly more negative than the measured ones. This layer's mean shift is negative from the blank and positive from the stack with no layer, so the calculation doesn't show which way it moves a threshold.", "threshold_shift_of_all_cells_V": {"mean": -0.176, "standard_error": 0.079, "cells": 125, "mean_from_the_stack_with_no_layer": 0.093}, "r2SCAN": {"vacuum_step_hafnia_less_silica_eV": -1.44, "slab_gap_eV": 4.277, "highest_filled_state_shares": {"Si": 0.0, "O": 0.95, "Hf": 0.02, "Ge": 0.02, "Sc": 0.01}, "lowest_empty_state_shares": {"Si": 0.01, "O": 0.49, "Hf": 0.39, "Ge": 0.11, "Sc": 0.01}, "threshold_shift_V": -0.392, "largest_force_left_eV_per_angstrom": 0.112, "dopants": {"Ge": {"effective_coordination_number": 4.27, "oxygen_bond_angstrom": 1.783, "share_of_its_oxygens_on_Si": 0.1, "share_of_its_oxygens_on_Hf": 0.65}, "Sc": {"effective_coordination_number": 4.58, "oxygen_bond_angstrom": 2.057, "share_of_its_oxygens_on_Si": 0.3, "share_of_its_oxygens_on_Hf": 0.6}}, "Si_O_Si_bridges": 42, "oxygens_on_one_Si": 11, "O_O_bonds": 0}, "structure_from_the_learned_potentials": {"cell_angstrom": [10.5, 10.5, 29.0], "elements": "Si O O O O Si O Si O O O O O O O O Si O O O O Si Si O Si Si Si Si O O O O O O O O O Si O O O Si Si O O O Si O Si Si Si Si O O Si O O O O O O O Si Si O O Si Si O Si O O Hf O O O Hf O O Hf O Hf Hf Hf O O O Hf Hf Hf O O O O O O O O O O O Hf O Hf Hf O O O Hf Hf O Hf O Hf O O O O O Hf Hf O O O O O Hf O O O O Hf Hf O Hf O O O O O O O Hf Hf Ge O O Sc Sc O O O O O O O Ge Ge O Ge O O Ge Ge O O O", "tags": "11111001100110100000000001110111011111111100100110011011011010110000000121211111112121121212121212212222112111111121222221222111221221112222122211111111111111111111111", "positions_angstrom": [[2.688, 8.461, 12.856], [7.361, 4.789, 11.675], [10.484, 1.179, 11.82], [10.059, 6.712, 11.005], [4.181, 10.328, 10.473], [8.188, 0.898, 6.764], [1.486, 5.811, 5.116], [2.778, 0.408, 10.937], [1.022, 6.711, 16.444], [5.612, 6.841, 7.112], [10.018, 4.666, 8.375], [6.681, 5.704, 9.378], [8.307, 4.353, 18.472], [2.063, 1.444, 7.735], [9.013, 9.117, 10.074], [3.98, 1.221, 5.787], [5.26, 0.381, 6.358], [0.76, 6.857, 7.431], [5.217, 0.581, 7.958], [10.128, 4.132, 5.868], [8.543, 2.496, 7.091], [6.962, 6.324, 7.91], [1.515, 7.2, 6.025], [6.756, 0.891, 5.952], [4.861, 9.972, 9.066], [0.483, 5.351, 11.183], [9.839, 2.295, 10.808], [7.176, 3.237, 12.1], [9.312, 0.175, 5.79], [2.043, 9.924, 12.137], [7.696, 7.409, 11.422], [3.021, 1.963, 11.208], [3.102, 7.544, 6.238], [1.608, 8.008, 13.905], [3.439, 2.446, 13.644], [3.989, 9.148, 13.557], [6.298, 9.429, 9.636], [10.493, 3.602, 16.356], [1.728, 10.443, 9.834], [10.345, 1.676, 9.338], [5.31, 6.438, 11.414], [3.9, 6.053, 12.052], [1.259, 4.335, 5.829], [4.125, 8.691, 8.373], [1.428, 5.534, 9.814], [7.865, 5.227, 7.045], [2.407, 1.551, 6.105], [9.943, 9.076, 12.376], [9.202, 8.05, 11.283], [0.943, 5.465, 8.252], [9.067, 4.085, 7.124], [7.769, 9.16, 9.038], [5.59, 2.783, 11.96], [0.387, 9.993, 7.654], [0.359, 10.384, 12.707], [7.621, 3.238, 13.671], [1.448, 0.438, 5.409], [8.218, 2.352, 11.156], [3.574, 4.487, 11.757], [7.754, 7.709, 8.343], [10.364, 3.818, 11.046], [8.077, 10.421, 8.11], [6.813, 6.117, 10.959], [3.948, 2.939, 12.209], [0.643, 8.482, 5.472], [5.111, 9.277, 6.033], [0.287, 9.986, 6.031], [4.492, 8.036, 6.916], [2.027, 2.975, 5.371], [0.948, 0.635, 8.656], [1.867, 4.512, 7.332], [1.199, 2.741, 15.813], [8.544, 9.6, 22.346], [8.791, 6.104, 20.253], [4.664, 9.593, 23.832], [3.588, 2.425, 20.237], [10.261, 0.757, 19.741], [5.506, 4.847, 17.882], [9.04, 0.711, 18.235], [2.136, 6.039, 17.856], [3.58, 6.07, 20.196], [4.836, 7.782, 19.712], [0.71, 0.838, 23.443], [2.587, 9.783, 18.258], [7.429, 0.851, 22.063], [6.08, 6.022, 20.046], [6.09, 2.641, 19.574], [5.961, 0.846, 23.457], [7.388, 6.193, 18.487], [3.302, 6.084, 22.352], [3.564, 9.676, 20.119], [1.855, 9.586, 23.87], [5.665, 4.846, 15.189], [4.664, 6.088, 23.834], [3.273, 5.363, 16.271], [1.856, 6.083, 23.871], [7.733, 6.006, 16.341], [7.109, 6.1, 23.884], [1.859, 2.585, 23.87], [0.752, 6.167, 19.458], [4.714, 4.343, 21.869], [0.712, 7.836, 23.448], [4.71, 0.841, 21.871], [0.711, 4.336, 23.446], [0.541, 6.408, 14.511], [0.464, 4.241, 17.791], [4.667, 2.595, 23.826], [6.576, 2.733, 16.526], [7.818, 2.338, 18.307], [10.087, 7.838, 19.786], [9.334, 7.285, 14.395], [5.197, 0.743, 19.816], [3.025, 4.105, 18.517], [9.979, 4.445, 19.68], [9.957, 0.85, 21.859], [4.034, 2.562, 16.368], [9.961, 7.845, 21.864], [4.714, 7.836, 21.874], [9.914, 9.6, 23.817], [5.96, 4.346, 23.459], [8.547, 6.099, 22.352], [2.771, 10.029, 16.136], [7.432, 7.848, 22.066], [7.11, 2.597, 23.879], [7.106, 9.597, 23.876], [8.966, 9.606, 20.256], [4.814, 4.402, 19.765], [6.144, 9.528, 19.953], [2.183, 0.836, 22.055], [9.915, 6.094, 23.825], [8.868, 2.493, 20.137], [8.545, 2.6, 22.348], [3.3, 9.587, 22.353], [0.815, 9.384, 19.204], [7.788, 4.059, 15.433], [5.304, 0.204, 15.406], [9.958, 4.348, 21.863], [2.187, 7.835, 22.062], [7.432, 4.353, 22.068], [2.183, 4.336, 22.057], [0.8, 2.839, 20.112], [9.917, 2.596, 23.819], [5.963, 7.843, 23.461], [3.3, 2.588, 22.348], [5.326, 1.344, 16.735], [8.796, 7.702, 18.317], [4.621, 7.78, 15.901], [2.279, 1.464, 14.944], [7.578, 9.382, 18.219], [6.522, 0.699, 17.956], [2.966, 7.374, 11.672], [9.052, 2.819, 16.551], [7.75, 9.007, 16.228], [6.658, 7.216, 14.149], [6.15, 7.782, 18.182], [3.177, 7.821, 18.273], [4.559, 4.246, 16.5], [2.216, 2.666, 19.114], [4.14, 0.66, 18.075], [7.925, 7.544, 15.372], [1.559, 1.157, 18.472], [0.997, 5.481, 12.709], [4.18, 9.353, 15.298], [5.188, 6.546, 14.782], [0.783, 0.373, 14.144], [3.916, 6.228, 13.667], [9.914, 4.66, 15.234]]}, "structure_after_r2SCAN": {"cell_angstrom": [10.5, 10.5, 29.0], "elements": "Si O O O O Si O Si O O O O O O O O Si O O O O Si Si O Si Si Si Si O O O O O O O O O Si O O O Si Si O O O Si O Si Si Si Si O O Si O O O O O O O Si Si O O Si Si O Si O O Hf O O O Hf O O Hf O Hf Hf Hf O O O Hf Hf Hf O O O O O O O O O O O Hf O Hf Hf O O O Hf Hf O Hf O Hf O O O O O Hf Hf O O O O O Hf O O O O Hf Hf O Hf O O O O O O O Hf Hf Ge O O Sc Sc O O O O O O O Ge Ge O Ge O O Ge Ge O O O", "tags": "11111001100110100000000001110111011111111100100110011011011010110000000121211111112121121212121212212222112111111121222221222111221221112222122211111111111111111111111", "positions_angstrom": [[2.648, 8.269, 12.845], [7.379, 4.616, 11.626], [10.481, 1.054, 11.807], [10.073, 6.623, 11.038], [4.176, 10.255, 10.484], [8.188, 0.898, 6.764], [1.486, 5.811, 5.116], [2.758, 0.272, 10.96], [1.432, 6.145, 16.293], [5.612, 6.841, 7.112], [10.018, 4.666, 8.375], [6.668, 5.7, 9.38], [8.62, 3.866, 18.52], [2.063, 1.444, 7.735], [8.982, 9.038, 10.118], [3.98, 1.221, 5.787], [5.26, 0.381, 6.358], [0.76, 6.857, 7.431], [5.217, 0.581, 7.958], [10.128, 4.132, 5.868], [8.543, 2.496, 7.091], [6.962, 6.324, 7.91], [1.515, 7.2, 6.025], [6.756, 0.891, 5.952], [4.861, 9.972, 9.066], [0.482, 5.245, 11.153], [9.843, 2.191, 10.799], [7.217, 3.055, 12.03], [9.312, 0.175, 5.79], [2.004, 9.712, 12.082], [7.695, 7.27, 11.471], [2.991, 1.807, 11.322], [3.102, 7.544, 6.238], [1.562, 7.817, 13.892], [3.617, 2.216, 13.724], [3.958, 8.972, 13.502], [6.301, 9.431, 9.635], [10.696, 3.256, 16.32], [1.725, 10.406, 9.814], [10.347, 1.644, 9.321], [5.328, 6.247, 11.528], [3.927, 5.831, 12.166], [1.259, 4.335, 5.829], [4.125, 8.691, 8.373], [1.433, 5.477, 9.808], [7.865, 5.227, 7.045], [2.407, 1.551, 6.105], [9.901, 8.963, 12.422], [9.179, 7.945, 11.312], [0.943, 5.465, 8.252], [9.067, 4.085, 7.124], [7.772, 9.155, 9.045], [5.64, 2.586, 11.945], [0.387, 9.993, 7.654], [0.356, 10.254, 12.702], [7.814, 2.944, 13.544], [1.448, 0.438, 5.409], [8.219, 2.199, 11.034], [3.618, 4.273, 11.81], [7.754, 7.709, 8.343], [10.347, 3.721, 11.027], [8.077, 10.421, 8.11], [6.809, 5.983, 10.99], [4.013, 2.743, 12.265], [0.643, 8.482, 5.472], [5.111, 9.277, 6.033], [0.287, 9.986, 6.031], [4.492, 8.036, 6.916], [2.027, 2.975, 5.371], [0.948, 0.635, 8.656], [1.867, 4.512, 7.332], [1.47, 2.463, 15.835], [8.917, 9.091, 22.348], [9.146, 5.63, 20.26], [5.036, 9.084, 23.834], [3.921, 1.941, 20.214], [10.577, 0.28, 19.723], [5.914, 4.302, 17.932], [9.358, 0.253, 18.217], [2.433, 5.542, 17.819], [3.923, 5.552, 20.209], [5.127, 7.277, 19.708], [1.082, 0.329, 23.445], [2.881, 9.274, 18.221], [7.802, 0.342, 22.065], [6.416, 5.522, 20.07], [6.417, 2.12, 19.588], [6.334, 0.337, 23.459], [7.693, 5.696, 18.494], [3.674, 5.575, 22.354], [3.902, 9.17, 20.113], [2.227, 9.077, 23.873], [5.925, 4.312, 15.08], [5.036, 5.578, 23.836], [3.97, 5.052, 16.348], [2.229, 5.574, 23.873], [7.943, 5.527, 16.35], [7.482, 5.59, 23.887], [2.232, 2.076, 23.872], [1.099, 5.734, 19.418], [5.086, 3.834, 21.871], [1.085, 7.328, 23.45], [5.083, 0.332, 21.873], [1.084, 3.827, 23.448], [0.616, 6.113, 14.451], [0.676, 3.894, 17.752], [5.04, 2.086, 23.828], [6.775, 2.305, 16.492], [8.131, 1.87, 18.295], [10.397, 7.371, 19.779], [9.336, 6.859, 14.349], [5.53, 0.22, 19.812], [3.317, 3.648, 18.466], [10.307, 3.985, 19.67], [10.329, 0.341, 21.861], [4.277, 2.066, 16.468], [10.334, 7.336, 21.866], [5.087, 7.327, 21.876], [10.287, 9.091, 23.819], [6.333, 3.837, 23.461], [8.92, 5.59, 22.354], [2.939, 9.742, 16.117], [7.805, 7.339, 22.068], [7.482, 2.088, 23.881], [7.479, 9.088, 23.878], [9.315, 9.129, 20.262], [5.156, 3.906, 19.774], [6.493, 9.025, 19.92], [2.556, 0.327, 22.057], [10.288, 5.585, 23.827], [9.203, 1.99, 20.127], [8.918, 2.091, 22.35], [3.672, 9.078, 22.356], [1.12, 8.904, 19.168], [8.006, 3.652, 15.341], [5.54, -0.208, 15.322], [10.331, 3.839, 21.865], [2.56, 7.326, 22.064], [7.804, 3.844, 22.07], [2.556, 3.826, 22.059], [1.136, 2.398, 20.055], [10.29, 2.087, 23.821], [6.335, 7.334, 23.463], [3.672, 2.079, 22.35], [5.592, 0.824, 16.725], [9.084, 7.227, 18.318], [4.596, 7.522, 15.939], [2.467, 1.138, 14.954], [7.852, 8.885, 18.178], [6.848, 0.238, 17.901], [2.985, 7.134, 11.739], [9.282, 2.42, 16.505], [7.914, 8.542, 16.227], [6.531, 6.746, 14.345], [6.405, 7.25, 18.165], [3.417, 7.305, 18.321], [5.075, 3.647, 16.505], [2.561, 2.183, 19.086], [4.487, 0.072, 18.059], [7.931, 7.073, 15.36], [1.907, 0.661, 18.488], [1.06, 5.287, 12.66], [4.307, 9.042, 15.214], [5.052, 6.026, 15.062], [0.869, 0.224, 14.117], [3.881, 5.911, 13.782], [10.104, 4.285, 15.178]]}, "run_times": ["melt and quench of 2 cells with the learned potential PET-MAD, 64 runs (167 atoms): 2,068 to 11,118 s each on 4 vCPUs (AMD EPYC, Intel Xeon).", "r²SCAN relaxation, 128 runs (167 atoms): 99 to 1,210 s each on 16 vCPUs (AMD EPYC, Intel Xeon).", "HSE06 single point, 4 runs (167 atoms): 429 to 736 s each on 16 vCPUs (AMD EPYC)."]}